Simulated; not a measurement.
{"formula": "HfZr3S6", "space_group": "C2/m", "property": "electric field gradients and quadrupole couplings", "method": {"name": "r²SCAN", "program": "dft", "known_error": "In our tests on 74 crystals, 83 quadrupole couplings of various elements lay typically 10% from the measured ones, and within 25% four times in five, though small ones can be far off."}, "notes": ["The gradients are for atoms at rest. Vzz is the tensor's principal value of largest size. A coupling is the size of eQVzz/h, for the isotope's tabulated quadrupole moment Q (Stone, IAEA, INDC(NDS)-0833, 2021). A site's number counts its element's sites in the structure's order.", "Spin–orbit coupling is left out, which can move the gradients at and beside Hf. In our tests it moved some heavy elements' by next to nothing, and Bi's in Bi₂Se₃ by over half."], "caution": "Some of these results are doubtful; see the notes after them.", "structure": {"cell": {"a": 6.264, "b": 10.83, "c": 6.332, "beta": 109.03}, "sites": [["Hf", "2a", 0, 0, 0], ["Zr", "2d", 0, 0.5, 0.5], ["Zr", "4h", 0, 0.1769, 0.5], ["S", "4i", 0.247, 0, 0.7483], ["S", "8j", 0.2468, 0.167, 0.2363]], "relaxed_in": "r²SCAN", "starting_structure": "a calculated one, made by putting other elements into a structure from the Materials Project or the Crystallography Open Database and relaxing it with the learned potential PET-OMat"}, "values": {"sites": {"Hf": {"Vzz_1e21_V_per_m2": 7.27, "asymmetry": 0.71, "isotope": "177Hf", "quadrupole_coupling_size_MHz": 593, "highest_NQR_line_MHz": 120}, "Zr1": {"Vzz_1e21_V_per_m2": 5.55, "asymmetry": 0.08, "isotope": "91Zr", "quadrupole_coupling_size_MHz": 23.6, "highest_NQR_line_MHz": 7.08}, "Zr2": {"Vzz_1e21_V_per_m2": 1.82, "asymmetry": 0.92, "isotope": "91Zr", "quadrupole_coupling_size_MHz": 7.77, "highest_NQR_line_MHz": 2.08}, "S1": {"Vzz_1e21_V_per_m2": 1.19, "asymmetry": 0.3, "Vzz_axis": "along its bonds to Hf and Zr", "isotope": "33S", "quadrupole_coupling_size_MHz": 2.0, "highest_NQR_line_MHz": 1.02}, "S2": {"Vzz_1e21_V_per_m2": 0.37, "asymmetry": 0.25, "Vzz_axis": "at 78° to its shortest bond (to Hf)", "isotope": "33S", "quadrupole_coupling_size_MHz": 0.629, "highest_NQR_line_MHz": 0.318}}}, "ground_state": {"method": "r²SCAN", "program": "dft", "energy_above_hull_meV_per_atom": 6, "magnetic_order": "none"}, "notes_on_the_results": {"notes": ["By Löwdin's projections, S1's p orbital along the axis of Vzz holds 1.54 electrons, and the two across it 1.57 each on average; S2's p orbital along the axis of Vzz holds 1.54 electrons, and the two across it 1.54 each on average. These counts move charge from anions to cations, so they compare only between sites with like neighbours, and to about 0.03 electron. In our tests an imbalance of under 0.2 electron followed the gradient poorly.", "At Hf, Zr1 and Zr2, a coarser mesh of k-points may change the gradient by up to a quarter, or by 0.04 × 10²¹ V/m² where it is small.", "Where the asymmetry is near 1, Vzz's sign and axis say little."]}, "run_times": {"this_property": ["r²SCAN single point with electric field gradients, 2 runs (10 atoms): 17 s (10×10×10 k-mesh) and 33 s (13×13×13 k-mesh) on 16 vCPUs (AMD EPYC).", "r²SCAN single point (10 atoms, 8×8×8 k-mesh): 15 s on 16 vCPUs (AMD EPYC).", "Together these used 17 vCPU-minutes."]}}